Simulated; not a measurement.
{"formula": "C6H13NO3", "space_group": "P-1", "property": "relaxed structure and formation energy", "method": {"name": "r²SCAN+rVV10", "program": "dft", "known_error": "On molecular and organic crystals with hydrogen in our tests, none with a Hubbard U, it put 14 formation energies 0.1 eV per atom below their measured enthalpies, and made volumes 5% too small, on average. Its competing phases and elements may have used any of our builds. Put on one zero, their energies agreed within 0.13 meV per atom in nine of ten, but about one magnetic run in fifty ended in another state."}, "notes": ["The hull is built from a list of measured and predicted phases of these elements, in the same method. Most of those were relaxed by a learned potential and then loosely by DFT, which in a few left the potential's cell as it was.", "The formation energy leaves out zero-point energy, which matters with so much hydrogen, and in our tests those of compounds rich in N–H bonds lay 0.06 to 0.19 eV per atom below their measured enthalpies.", "The cohesive energy is relative to free atoms, and not to free molecules.", "An organic compound can lie far above the hull and still keep, since its bonds change only over high barriers.", "The groups are judged by their atoms' distances, and leave out bonds to metals.", "A label such as C1 counts that element's sites, in the structure's order.", "The formation energy is relative to graphite, H₂ molecules, O₂ molecules and N₂ molecules.", "In a crystal of molecules, the gap in r²SCAN+rVV10 was typically 35 to 45% narrower than by G₀W₀ in our tests."], "structure": {"cell": {"a": 5.772, "b": 7.042, "c": 9.478, "alpha": 83.72, "beta": 73.62, "gamma": 78.96}, "sites": [["C", "2i", -0.0091, 0.2616, 0.4235], ["C", "2i", 0.1705, 0.3937, 0.3412], ["C", "2i", 0.2064, 0.1847, 1.0043], ["C", "2i", 0.2638, 0.0363, 0.7852], ["C", "2i", 0.3605, 0.3353, 0.9255], ["C", "2i", 0.4257, 0.1773, 0.697], ["H", "2i", 0.0116, 0.2369, 1.0114], ["H", "2i", 0.0115, 0.7542, 0.4603], ["H", "2i", 0.0539, 0.1177, 0.3799], ["H", "2i", 0.1941, 0.6861, 0.5869], ["H", "2i", 0.0718, 0.0918, 0.7855], ["H", "2i", 0.1719, 0.4232, 0.7631], ["H", "2i", 0.2293, 0.1528, 0.1151], ["H", "2i", 0.2919, 0.4729, 0.9777], ["H", "2i", 0.3228, 0.8954, 0.7372], ["H", "2i", 0.383, 0.877, 0.3048], ["H", "2i", 0.4094, 0.2051, 0.5842], ["H", "2i", 0.4687, 0.4653, 0.7131], ["H", "2i", 0.4487, 0.7124, 0.0738], ["O", "2i", 0.1111, 0.5215, 0.2476], ["O", "2i", 0.2827, 0.0073, 0.9326], ["O", "2i", 0.3747, 0.3664, 0.3709], ["N", "2i", 0.3526, 0.3646, 0.7692]], "relaxed_in": "r²SCAN+rVV10", "before_relaxation": {"source": "a measured one from the Crystallography Open Database", "space_group": "P-1", "cell": {"a": 5.82, "b": 7.382, "c": 9.624, "alpha": 82.78, "beta": 75.45, "gamma": 79}, "sites": [["C", "2i", 0.0186, 0.2601, 0.4074], ["C", "2i", 0.1887, 0.3915, 0.3291], ["C", "2i", 0.2077, 0.1721, 0.9894], ["C", "2i", 0.2926, 0.0561, 0.7633], ["C", "2i", 0.3488, 0.3272, 0.9296], ["C", "2i", 0.4388, 0.2056, 0.6936], ["H", "2i", 0.04, 0.209, 0.9895], ["H", "2i", 0.041, 0.7113, 0.4995], ["H", "2i", 0.0997, 0.1415, 0.4058], ["H", "2i", 0.1051, 0.729, 0.6369], ["H", "2i", 0.125, 0.099, 0.7532], ["H", "2i", 0.188, 0.4202, 0.7632], ["H", "2i", 0.216, 0.136, 0.0899], ["H", "2i", 0.276, 0.436, 0.9823], ["H", "2i", 0.357, 0.949, 0.7165], ["H", "2i", 0.392, 0.839, 0.2993], ["H", "2i", 0.425, 0.24, 0.5952], ["H", "2i", 0.44, 0.466, 0.7357], ["H", "2i", 0.485, 0.705, 0.0644], ["O", "2i", 0.1156, 0.5243, 0.2482], ["O", "2i", 0.3016, 0.013, 0.9102], ["O", "2i", 0.396, 0.3595, 0.352], ["N", "2i", 0.3473, 0.3732, 0.7748]]}}, "values": {"formation_energy_eV_per_atom": -0.405, "energy_above_hull_meV_per_atom": 134, "cohesive_energy_eV_per_atom": 4.32, "band_gap_eV": 5.21, "gap_is_direct": false, "least_direct_gap_eV": 5.24, "density_g_per_cm3": 1.35, "volume_Å3_per_atom": 7.87, "magnetic_order": "none", "covalent_groups_of_non_metals_per_formula_unit": {"C2H3O2": 1, "C4H10NO": 1}, "dimensions_of_bonding": 0, "is_polar": false, "nearest_neighbours_Å": {"H–N": 1.06, "C–H": 1.09, "C–O": 1.26}, "neighbours": {"C1": "3 H at 1.09 Å and 1 C at 1.52 Å", "C2": "2 O at 1.26 Å (124° apart) and 1 C at 1.52 Å", "C3 and C4": "2 H at 1.09 to 1.10 Å (109 to 110° apart), 1 O at 1.42 Å and 1 C at 1.51 Å (O–C–C 111°)", "C5 and C6": "2 H at 1.09 Å (109 to 110° apart), 1 N at 1.49 Å and 1 C at 1.51 Å (N–C–C 109 to 110°)", "H1, H2, H3, H4, H5, H7, H8, H9, H10, H11 and H13": "1 C at 1.09 to 1.10 Å", "H6 and H12": "1 N at 1.06 Å, facing 1 O at 1.63 Å (N–H···O 171 to 175°)", "O1 and O3": "1 C at 1.26 Å", "O2": "2 C at 1.42 Å (111° apart)", "N": "2 H at 1.06 Å (108° apart) and 2 C at 1.49 Å (C–N–C 111°)"}, "lowest_mixture_of_other_formulas": [{"formula": "NH3·H2O", "space_group": "Pbca", "share_of_atoms": 0.304, "formation_energy_eV_per_atom": -0.675}, {"formula": "H2O", "space_group": "R-3", "share_of_atoms": 0.261, "formation_energy_eV_per_atom": -1.067, "structure_is_from": "the Materials Project"}, {"formula": "CH4", "space_group": "I-43m", "share_of_atoms": 0.217, "formation_energy_eV_per_atom": -0.258, "structure_is_from": "the Materials Project"}, {"formula": "C", "share_of_atoms": 0.217}], "energy_above_that_mixture_meV_per_atom": 134}, "measured": ["Measured at 173 K: a = 5.820 Å, b = 7.382 Å, c = 9.624 Å, α = 82.78°, β = 75.45° and γ = 79.00° (Kelley et al., Crystal Growth & Design, 2013; COD 4507669). The relaxed volume is 7.5% smaller. In the measured cell, the relaxed fractional coordinates put every atom but H within 0.28 Å of its measured place, and every H within 0.68 Å. A measured place of H is often rough, above all where it was found with X-rays, which hardly see H and put it too near the atom that it is bonded to.", "Measured: volume 8.51 Å³/atom (173 K, diffraction)."], "notes_on_the_results": {"notes": ["DFT reaches this structure both by itself and after a learned potential has taken the relaxation's first steps. No distortion of lower symmetry was looked for, except any that an order of spins or orbitals brings, so the crystal may be unstable against one.", "Its volume ends 8% smaller than in the measured structure from which it began. The calculation leaves out thermal and zero-point expansion.", "The strongest bonds, judged by their lengths, form separate C₄H₁₀ON and C₂H₃O₂ groups, and the shortest contact between those is H–O at 1.63 Å. Between atoms other than H it is O–N at 2.69 Å.", "Another structure of this formula, in space group Pna2_1, made of separate C₆H₁₁O₂N and H₂O groups, lies 53 meV per atom below the crystal. That structure has a formation energy of −0.458 eV per atom and 7.7 Å³ per atom, and is listed with 92 atoms in its primitive cell. On its own mesh of k-points, that structure's gap is 5.7 eV in r²SCAN+rVV10.", "No moments survive from a start with parallel spins.", "The band gap is indirect, from the zone-boundary point k = (0.5, 0, 0.5) to the zone-boundary point k = (0, 0.5, 0). The least direct gap lies at the zone-boundary point k = (0.5, 0.5, 0). Here k is in the reciprocal axes of the conventional cell."]}, "run_times": {"relaxation_and_ground_state": ["The learned potential PET-MAD, first guess at the structure, which DFT may not use (46 atoms): 35 s on 4 vCPUs (AMD EPYC).", "r²SCAN+rVV10 single point, 2 runs (46 atoms, 30 k-points, spin-polarised): 9 s each on 16 vCPUs (AMD EPYC).", "r²SCAN+rVV10 relaxation, 4 runs (46 atoms): from 9 s (32 k-points, 2 steps) to 27 s (30 k-points, 19 steps) on 16 vCPUs (AMD EPYC), summing to 70 s.", "r²SCAN+rVV10 single point with band energies, 3 runs (46 atoms, 32 k-points): from 12 s (bands at 30 k-points) to 17 s (bands at 66 k-points) on 16 vCPUs (AMD EPYC), summing to 46 s.", "Together these used 38 vCPU-minutes."]}}